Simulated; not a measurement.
{"formula": "InSnSe3", "space_group": "P-31m", "property": "Mössbauer parameters", "of": {"nucleus": "119Sn"}, "method": {"name": "r²SCAN+rVV10", "program": "dft", "known_error": "In our tests its isomer shifts missed 27 measured ones by 0.12 mm/s on average, and its splittings were typically a quarter off, and too large for tin(II)."}, "notes": ["The parameters are for atoms at rest. Velocities are for the γ ray of 23.87 keV. The splitting has the sign of eQVzz, for the excited level's tabulated quadrupole moment Q of −132 mb (Stone, IAEA, INDC(NDS)-0833, 2021).", "The isomer shift is against CaSnO₃ or SnO₂, from the density at the nucleus by a straight line that is fitted to the measured shifts of 27 sites. How well it ranks similar crystals hasn't been tested.", "Spin–orbit coupling is left out, which can move the gradients at and beside In and Sn. In our tests it moved some heavy elements' by next to nothing, and Bi's in Bi₂Se₃ by over half."], "caution": "The crystal's structure or ground state is in some doubt; see the notes after the results.", "structure": {"cell": {"a": 6.791, "c": 6.957}, "sites": [["In", "2c", "1/3", "2/3", 0], ["Sn", "2e", 0, 0, 0.1935], ["Se", "6k", 0.3691, 0, 0.2595]], "relaxed_in": "r²SCAN+rVV10", "starting_structure": "a calculated one from the Alexandria database"}, "values": {"sites": {"Sn": {"isomer_shift_mm_per_s": 1.77, "quadrupole_splitting_mm_per_s": 0.91, "Vzz_1e21_V_per_m2": -10.9, "asymmetry": 0, "Vzz_axis": "along c (towards a neighbouring Sn)"}}}, "ground_state": {"method": "r²SCAN+rVV10", "program": "dft", "energy_above_hull_meV_per_atom": 84, "magnetic_order": "none"}, "notes_on_the_results": {"notes": ["By Löwdin's projections, Sn's valence shell holds 1.30 s and 2.21 p electrons, of which the p orbital along the axis of Vzz holds 0.84 electrons, and the two across it 0.69 each on average. These counts move charge from anions to cations, so they compare only between sites with like neighbours, and to about 0.03 electron. In our tests an imbalance of under 0.2 electron followed the gradient poorly. In a few test crystals an s electron was worth about +3.6 mm/s of shift, and a p electron −0.4.", "The remaining notes are on the crystal's structure and ground state.", "In r²SCAN+rVV10, a gap as narrow as this crystal's is often half the real one, or less."]}, "run_times": {"this_property": ["r²SCAN+rVV10 single point with electric field gradients (10 atoms, 150 k-points): 18 s on 4 vCPUs (Intel Xeon).", "r²SCAN+rVV10 single point (10 atoms, 150 k-points): 15 s on 4 vCPUs (AMD EPYC).", "Together these used 2.2 vCPU-minutes."]}}